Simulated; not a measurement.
{"subject": "A step of wet etching: the Si–Si bond of Si(SiH₃)₂(OH)–SiH₃, attacked in water by HF₂⁻ with NH₄⁺, with 3 further water molecules", "context": "The cluster is a free molecule that stands for one site of silicon, with no lattice to hold it. The etchant is met in buffered HF. Clusters and etchants are crossed systematically, so this needn't be a workable etch, and one step's rate isn't a film's etch rate.", "cluster_smiles": "O[Si:1]([SiH3])([SiH3])[SiH3:2]", "etchant_smiles": "[F-:3].F.[NH4+]", "numbered_atoms": "1 is the centre, 2 leaves it, and 3 or an atom like it attacks. Protons on N, O, S and halogens are free to move, so the names are of the starting forms.", "total_charge": 0, "method": {"search": "A learned potential (OrbMol-v2), with a correction for the solvent that we fitted to DFT, searched at random for the complexes, intermediates and saddles, with protons passing directly or by way of the other molecules. It kept only paths on which the named etchant breaks the named bond, though a water may bind the centre too, and which leave the cluster's other bonds whole. So an attack by another of the molecules, on another bond or on a capping group may be faster. Most of that search ran on a quicker network that we taught to copy the potential, which then refined the lowest. All structures are closed shells, so no path by way of radicals, or of the solid's own electrons and holes, was searched.", "structures_and_vibrations": "B3LYP-D4 in PySCF, in a C-PCM continuum of water with SMD's radii (but at least 2 Å for metals), then converged the lowest candidates, followed each saddle downhill to both its ends by relaxations in short steps, and gave the vibrations, by differences of its forces. Its basis is def2-SVP on H to F, and def2-TZVP on heavier atoms without the main groups' f functions, with diffuse functions on N, chalcogens and halogens. Every structure, vibration and energy here is from DFT or beyond. ", "energies": "Final energies are single points by PySCF, in the def2-TZVPD basis with density fitting, in SMD's continuum of water at 25 °C, with SMD18's radii for Br and I and at least 2 Å for each metal. Elements past Kr have def2's scalar-relativistic core potentials, and there is no other relativity, no spin–orbit coupling and no counterpoise correction. The second continuum is C-PCM, with 1.2 times the van der Waals radii (1.32 Å for H, and at least 2.4 Å for metals) and no surface tensions. The values in a vacuum are on the same structures. There most ions with two or more negative charges don't bind their last electrons, which only the basis holds in. CCSD(T) is a composite estimate of its basis limit in a vacuum, with ωB97M-V's solvation energy added: Hartree–Fock in quadruple zeta, MP2's correlation extrapolated from triple and quadruple zeta (both by PySCF), and Psi4's DLPNO-CCSD(T) less its local MP2 in triple zeta, with its normal cut-offs, but for a tight one on pairs and looser ones on triples. The bases are jun-cc-pV(n+d)Z for H, B to F and Al to Cl, cc-pwCVnZ for the d block, and aug-cc-pwCVnZ less its highest diffuse shell for the heavier p block, with core potentials from Cu on. The d block's outer cores and the heavier p block's d shells are correlated, and other cores are frozen. On 14 small reactions of ours, the local approximation was 0.014 eV (0.6% of their mean size) from canonical CCSD(T) on average, and at most 0.04 eV (3%), and bound every complex a little too weakly.", "charges_and_bond_orders": "Charges, Wiberg's bond orders (both in intrinsic atomic orbitals) and frontier levels are ωB97M-V's in SMD. Atoms are numbered by their lines in that point's own structure, and angles are in degrees.", "free_energies": "A free energy adds to each method's energy the zero-point and thermal terms of a rigid rotor and harmonic oscillator, with Grimme's free-rotor entropy for soft modes, at 1 mol/L. Each state is the lowest arrangement that was found for it, with no symmetry number or entropy of conformers, so values are for one bond. Changes of conformer and of hydrogen bonds, the moves of protons away from an intermediate's centre or within the reactants' and products' complexes, and a metal's uptake of water are all taken to be fast.", "barriers_and_rates": "The barrier is the largest rise in free energy along the path, from the separate reactants, their complex, or any intermediate that is reached before that rise's top. B3LYP-D4, with estimated thermal terms, judges which minima off the path are so reached. But where such a minimum seemed deep enough to raise the barrier, and its way in lay within about 30 kJ/mol of that top, ωB97M-V at 25 °C settles it for all methods. Every method's barrier is along the path that is lowest by ωB97M-V, which needn't be its own lowest. Rates are Eyring's, with no tunnelling or recrossing. The continuum is that of pure water at 25 °C at every temperature, which is a rough stand-in for a hot or concentrated bath, and its own entropy is counted in the energy. Bringing molecules together costs a gas's entropy here, so a barrier from the separate reactants probably grows too fast with temperature, by roughly 15 kJ/mol in 100 K, and these rates give no reliable activation energy."}, "known_errors": "These calculations missed their check against measurements, in every method. On 31 measured rates of molecules in water, ωB97M-V's barriers are 13 kJ/mol (17%) off on average, which is over a hundredfold in rate. It orders 49 of 53 clearly different pairs of molecules' rates rightly, but its differences are about as far off as the measured ones are large. Against 19 etch rates of Si, Ge and their compounds, each taken as one site's barrier, it's 27 kJ/mol (30%) off, and orders only 16 of 21 clear pairs rightly, so it doesn't predict selectivities. Its 22 activation energies are 30 kJ/mol (51%) too low on average. No molecule tested an oxidation, fluoride's attack on Si, or any bond of Si or Ge but Si–O, and nothing tested HfO₂, ZrO₂, a low-k film or any III–V compound but AlN. For Si–Si and Si–H bonds, ωB97M-V's barriers are 4 kJ/mol (5%) off on average against five etch rates of silicon, in baths with no oxidant. In our own tests, three new searches in place of the one, with an earlier and less thorough way of following them up, moved 102 barriers by 4 kJ/mol (6%) on average, 13 of them by over 10, and by at most 26. Converging and vibrating the structures again in a triple-zeta basis on every atom moved 21 smaller cases' barriers by 1.2 kJ/mol (1.4%) on average, and by at most 4. The forces leave out the grid's response. Adding it, on a finer grid, moved 34 structures' free energies by 0.3 kJ/mol on average (0.4% of a typical barrier), and by at most 3.", "separate_reactants": {"about": "The zero of every level is the cluster alone at 1 mol/L, and the etchant together with its waters at 1 mol/L, each in the continuum. That leaves out the coming together of HF₂⁻ and NH₄⁺ from a dilute bath, whose free energy is +11 kJ/mol by ωB97M-V at 1 mol/L, from three waters round each.", "cluster": {"centre": "Si2", "centre's_charge": 0.52, "centre's_neighbours": [{"atoms": "Si2–Si5", "group": "SiH₃, which leaves", "length_ang": 2.355, "bond_order": 0.95, "charge": 0.36}, {"atoms": "Si2–O1", "group": "OH", "length_ang": 1.682, "bond_order": 0.74, "charge": -0.9, "hydrogen_bonds_accepted": 0, "angle_from_the_leaving_atom": 111}, {"atoms": "Si2–Si3", "group": "SiH₃", "length_ang": 2.348, "bond_order": 0.97, "charge": 0.39, "angle_from_the_leaving_atom": 110}, {"atoms": "Si2–Si4", "group": "SiH₃", "length_ang": 2.355, "bond_order": 0.95, "charge": 0.36, "angle_from_the_leaving_atom": 109}], "highest_filled_eV": -9.275, "lowest_empty_eV": 0.667}, "etchant_with_its_waters": {"molecules": "HF₂⁻ + NH₄⁺ + 3 H₂O", "highest_filled_eV": -11.541}}, "mechanism": "associative: the centre takes a new group, and the bond breaks afterwards", "lowest_path_found": [{"point": "the reactants' complex", "molecules": "Si₄H₁₀O + HF₂⁻ + NH₄⁺ + 3 H₂O", "free_energy_at_25_C_kJ_per_mol": {"ωB97M-V": 25.4, "PBE0-D3(BJ)": 20.7, "r²SCAN-D4": 21.3, "LC-ωPBE-D3(BJ)": 24.2, "ωB97M-V in C-PCM": 28.0}, "energy_without_thermal_terms_by_ωB97M-V_kJ_per_mol": -33.1, "centre": "Si2", "centre's_charge": 0.49, "centre's_neighbours": [{"atoms": "Si2–Si5", "group": "SiH₃, which leaves", "length_ang": 2.355, "bond_order": 0.96, "charge": 0.36}, {"atoms": "Si2–O1", "group": "OH", "length_ang": 1.678, "bond_order": 0.73, "charge": -0.87, "hydrogen_bonds_accepted": 2, "angle_from_the_leaving_atom": 110}, {"atoms": "Si2–Si3", "group": "SiH₃", "length_ang": 2.348, "bond_order": 0.98, "charge": 0.39, "angle_from_the_leaving_atom": 110}, {"atoms": "Si2–Si4", "group": "SiH₃", "length_ang": 2.354, "bond_order": 0.96, "charge": 0.37, "angle_from_the_leaving_atom": 110}]}, {"point": "saddle 1", "what": "Between the two ends of its descents, Si2–F7 forms.", "unstable_mode_per_cm": "131i", "that_mode_mostly_changes": ["Si2–F7"], "free_energy_at_25_C_kJ_per_mol": {"ωB97M-V": 62.7, "PBE0-D3(BJ)": 65.6, "r²SCAN-D4": 63.0, "LC-ωPBE-D3(BJ)": 67.5, "ωB97M-V in C-PCM": 64.2}, "energy_without_thermal_terms_by_ωB97M-V_kJ_per_mol": 1.7, "centre": "Si2", "centre's_charge": 0.62, "centre's_neighbours": [{"atoms": "Si2–Si5", "group": "SiH₃, which leaves", "length_ang": 2.394, "bond_order": 0.89, "charge": 0.26}, {"atoms": "Si2–O1", "group": "OH", "length_ang": 1.704, "bond_order": 0.69, "charge": -0.86, "hydrogen_bonds_accepted": 1, "angle_from_the_leaving_atom": 94}, {"atoms": "Si2–Si3", "group": "SiH₃", "length_ang": 2.346, "bond_order": 0.94, "charge": 0.34, "angle_from_the_leaving_atom": 99}, {"atoms": "Si2–Si4", "group": "SiH₃", "length_ang": 2.344, "bond_order": 0.94, "charge": 0.37, "angle_from_the_leaving_atom": 102}, {"atoms": "Si2–F7", "group": "F", "length_ang": 2.179, "bond_order": 0.18, "charge": -0.71, "hydrogen_bonds_accepted": 1, "angle_from_the_leaving_atom": 174}]}, {"point": "intermediate 1", "what": "an adduct", "molecules": "Si₄H₁₀OF⁻ + HF + NH₄⁺ + 3 H₂O", "free_energy_at_25_C_kJ_per_mol": {"ωB97M-V": 33.2, "PBE0-D3(BJ)": 42.8, "r²SCAN-D4": 39.4, "LC-ωPBE-D3(BJ)": 35.0, "ωB97M-V in C-PCM": 41.1}, "energy_without_thermal_terms_by_ωB97M-V_kJ_per_mol": -19.2, "centre": "Si2", "centre's_charge": 0.51, "centre's_neighbours": [{"atoms": "Si2–Si5", "group": "SiH₃, which leaves", "length_ang": 2.345, "bond_order": 0.97, "charge": 0.39}, {"atoms": "Si2–O1", "group": "OH", "length_ang": 1.832, "bond_order": 0.5, "charge": -0.82, "hydrogen_bonds_accepted": 1, "angle_from_the_leaving_atom": 98}, {"atoms": "Si2–Si3", "group": "SiH₃", "length_ang": 2.345, "bond_order": 0.97, "charge": 0.39, "angle_from_the_leaving_atom": 116}, {"atoms": "Si2–Si4", "group": "SiH₃", "length_ang": 2.348, "bond_order": 0.96, "charge": 0.38, "angle_from_the_leaving_atom": 116}, {"atoms": "Si2–F6", "group": "F", "length_ang": 2.046, "bond_order": 0.25, "charge": -0.64, "hydrogen_bonds_accepted": 2, "angle_from_the_leaving_atom": 83}], "imaginary_modes_counted_as_real_per_cm": ["47i"]}, {"point": "saddle 2", "what": "Between the two ends of its descents, Si2–Si5 breaks and H12 moves from O1 to Si5.", "unstable_mode_per_cm": "44i", "that_mode_mostly_changes": ["Si2–Si5", "Si5–H12"], "free_energy_at_25_C_kJ_per_mol": {"ωB97M-V": 87.5, "PBE0-D3(BJ)": 91.2, "r²SCAN-D4": 91.1, "LC-ωPBE-D3(BJ)": 105.4, "ωB97M-V in C-PCM": 89.2}, "energy_without_thermal_terms_by_ωB97M-V_kJ_per_mol": 37.1, "centre": "Si2", "centre's_charge": 1.1, "centre's_neighbours": [{"atoms": "Si2–Si5", "group": "SiH₃, which leaves", "length_ang": 3.695, "bond_order": 0.07, "charge": -0.24}, {"atoms": "Si2–O1", "group": "OH", "length_ang": 1.667, "bond_order": 0.7, "charge": -0.88, "hydrogen_bonds_accepted": 2, "angle_from_the_leaving_atom": 62}, {"atoms": "Si2–Si3", "group": "SiH₃", "length_ang": 2.358, "bond_order": 0.93, "charge": 0.33, "angle_from_the_leaving_atom": 78}, {"atoms": "Si2–Si4", "group": "SiH₃", "length_ang": 2.36, "bond_order": 0.93, "charge": 0.33, "angle_from_the_leaving_atom": 82}, {"atoms": "Si2–F6", "group": "F", "length_ang": 1.64, "bond_order": 0.61, "charge": -0.59, "hydrogen_bonds_accepted": 0, "angle_from_the_leaving_atom": 163}], "other_changing_bonds": [{"atoms": "O1–H12", "length_ang": 1.02, "bond_order": 0.67}, {"atoms": "Si5–H12", "length_ang": 2.267, "bond_order": 0.17}]}, {"point": "the products' complex", "molecules": "Si₃H₇OF + SiH₄ + F⁻ + NH₄⁺ + 3 H₂O", "free_energy_at_25_C_kJ_per_mol": {"ωB97M-V": -74.7, "PBE0-D3(BJ)": -52.3, "r²SCAN-D4": -66.6, "LC-ωPBE-D3(BJ)": -62.0, "ωB97M-V in C-PCM": -67.8}, "energy_without_thermal_terms_by_ωB97M-V_kJ_per_mol": -123.9, "centre": "Si2", "centre's_charge": 1.1, "centre's_neighbours": [{"atoms": "Si2–Si5", "group": "SiH₄, which leaves", "length_ang": 4.173, "bond_order": 0, "charge": 0.57}, {"atoms": "Si2–O1", "group": "OH", "length_ang": 1.633, "bond_order": 0.82, "charge": -0.9, "hydrogen_bonds_accepted": 1}, {"atoms": "Si2–Si3", "group": "SiH₃", "length_ang": 2.355, "bond_order": 0.94, "charge": 0.34}, {"atoms": "Si2–Si4", "group": "SiH₃", "length_ang": 2.359, "bond_order": 0.93, "charge": 0.34}, {"atoms": "Si2–F6", "group": "F", "length_ang": 1.645, "bond_order": 0.58, "charge": -0.59, "hydrogen_bonds_accepted": 0}]}], "barrier": {"at_25_C_kJ_per_mol": {"ωB97M-V": 87.5, "PBE0-D3(BJ)": 91.2, "r²SCAN-D4": 91.1, "LC-ωPBE-D3(BJ)": 105.4, "ωB97M-V in C-PCM": 89.2}, "range_over_the_methods_kJ_per_mol": 17.9, "that_range_as_percent_of_ωB97M-V's_barrier": 20, "by_ωB97M-V_it_runs": "from the separate reactants to saddle 2", "its_parts_by_ωB97M-V_kJ_per_mol": {"energy_in_a_vacuum": 57.7, "the_continuum": -20.6, "zero_point_energy": 0.8, "thermal_enthalpy": 2.0, "minus_T_times_entropy": 47.5}, "the_same_rise_by_the_structures'_B3LYP-D4_kJ_per_mol": 106.1}, "rates": [{"celsius": 25, "barrier_by_ωB97M-V_kJ_per_mol": 87.5, "log10_of_the_rate_per_second_with_1_mol_per_L_of_etchant_with_its_parts_together": {"ωB97M-V": -2.5, "PBE0-D3(BJ)": -3.2, "r²SCAN-D4": -3.2, "LC-ωPBE-D3(BJ)": -5.7, "ωB97M-V in C-PCM": -2.8}}, {"celsius": 80, "barrier_by_ωB97M-V_kJ_per_mol": 97.0, "log10_of_the_rate_per_second_with_1_mol_per_L_of_etchant_with_its_parts_together": {"ωB97M-V": -1.5, "PBE0-D3(BJ)": -2.0, "r²SCAN-D4": -2.0, "LC-ωPBE-D3(BJ)": -4.1, "ωB97M-V in C-PCM": -1.7}}], "another_path": {"mechanism": "associative: the centre takes a new group, and the bond breaks afterwards", "points": ["the reactants' complex", "saddle 1", "intermediate 1", {"point": "held point 1", "what": "No lower saddle was found for this part, in which Si2–Si5 breaks. In its place this is the structure relaxed with Si2–Si5 held apart, from which DFT falls to the bonded side when it's let go.", "force_left_on_that_bond_eV_per_ang": 0.05, "free_energy_at_25_C_kJ_per_mol": {"ωB97M-V": 82.9, "PBE0-D3(BJ)": 84.9, "r²SCAN-D4": 82.8, "LC-ωPBE-D3(BJ)": 99.3, "ωB97M-V in C-PCM": 87.4}, "energy_without_thermal_terms_by_ωB97M-V_kJ_per_mol": 22.8, "centre": "Si2", "centre's_charge": 1.1, "centre's_neighbours": [{"atoms": "Si2–Si5", "group": "SiH₃, which leaves", "length_ang": 3.818, "bond_order": 0.07, "charge": -0.26}, {"atoms": "Si2–O1", "group": "OH", "length_ang": 1.657, "bond_order": 0.75, "charge": -0.9, "hydrogen_bonds_accepted": 1, "angle_from_the_leaving_atom": 90}, {"atoms": "Si2–Si3", "group": "SiH₃", "length_ang": 2.361, "bond_order": 0.93, "charge": 0.32, "angle_from_the_leaving_atom": 69}, {"atoms": "Si2–Si4", "group": "SiH₃", "length_ang": 2.359, "bond_order": 0.94, "charge": 0.33, "angle_from_the_leaving_atom": 71}, {"atoms": "Si2–F6", "group": "F", "length_ang": 1.65, "bond_order": 0.58, "charge": -0.6, "hydrogen_bonds_accepted": 0, "angle_from_the_leaving_atom": 169}]}, {"point": "intermediate 2", "what": "an intermediate with the bond broken and a new group on the centre", "molecules": "Si₃H₇OF + SiH₃⁻ + HF + NH₄⁺ + 3 H₂O", "free_energy_at_25_C_kJ_per_mol": {"ωB97M-V": 76.8, "PBE0-D3(BJ)": 81.6, "r²SCAN-D4": 78.0, "LC-ωPBE-D3(BJ)": 94.4, "ωB97M-V in C-PCM": 78.1}, "energy_without_thermal_terms_by_ωB97M-V_kJ_per_mol": 22.2, "centre": "Si2", "centre's_charge": 1.12, "centre's_neighbours": [{"atoms": "Si2–Si5", "group": "SiH₃, which leaves", "length_ang": 3.932, "bond_order": 0, "charge": -0.25}, {"atoms": "Si2–O1", "group": "OH", "length_ang": 1.653, "bond_order": 0.75, "charge": -0.9, "hydrogen_bonds_accepted": 1, "angle_from_the_leaving_atom": 90}, {"atoms": "Si2–Si3", "group": "SiH₃", "length_ang": 2.361, "bond_order": 0.93, "charge": 0.32, "angle_from_the_leaving_atom": 71}, {"atoms": "Si2–Si4", "group": "SiH₃", "length_ang": 2.362, "bond_order": 0.93, "charge": 0.34, "angle_from_the_leaving_atom": 71}, {"atoms": "Si2–F6", "group": "F", "length_ang": 1.644, "bond_order": 0.6, "charge": -0.59, "hydrogen_bonds_accepted": 0, "angle_from_the_leaving_atom": 168}]}, {"point": "saddle 3", "what": "Between the two ends of its descents, H22 moves from F7 to O10, H28 moves from O9 to Si5 and H30 moves from O10 to O9.", "unstable_mode_per_cm": "1115i", "that_mode_mostly_changes": ["O9–H28", "Si5–H28"], "free_energy_at_25_C_kJ_per_mol": {"ωB97M-V": 88.1, "PBE0-D3(BJ)": 85.3, "r²SCAN-D4": 72.4, "LC-ωPBE-D3(BJ)": 99.5, "ωB97M-V in C-PCM": 87.1}, "energy_without_thermal_terms_by_ωB97M-V_kJ_per_mol": 48.7, "centre": "Si2", "centre's_charge": 1.09, "centre's_neighbours": [{"atoms": "Si2–Si5", "group": "SiH₃, which leaves", "length_ang": 4.358, "bond_order": 0, "charge": -0.06}, {"atoms": "Si2–O1", "group": "OH", "length_ang": 1.636, "bond_order": 0.82, "charge": -0.9, "hydrogen_bonds_accepted": 1, "angle_from_the_leaving_atom": 81}, {"atoms": "Si2–Si3", "group": "SiH₃", "length_ang": 2.355, "bond_order": 0.95, "charge": 0.35, "angle_from_the_leaving_atom": 169}, {"atoms": "Si2–Si4", "group": "SiH₃", "length_ang": 2.361, "bond_order": 0.93, "charge": 0.33, "angle_from_the_leaving_atom": 65}, {"atoms": "Si2–F6", "group": "F", "length_ang": 1.654, "bond_order": 0.57, "charge": -0.58, "hydrogen_bonds_accepted": 1, "angle_from_the_leaving_atom": 65}], "other_changing_bonds": [{"atoms": "Si5–H28", "length_ang": 1.879, "bond_order": 0.52}, {"atoms": "F7–H22", "length_ang": 1.216, "bond_order": 0.34}, {"atoms": "O9–H28", "length_ang": 1.207, "bond_order": 0.43}, {"atoms": "O9–H30", "length_ang": 1.559, "bond_order": 0.18}, {"atoms": "O10–H22", "length_ang": 1.14, "bond_order": 0.49}, {"atoms": "O10–H30", "length_ang": 1.023, "bond_order": 0.66}]}, "the products' complex"], "barrier_at_25_C_kJ_per_mol": {"ωB97M-V": 88.1, "PBE0-D3(BJ)": 85.3, "r²SCAN-D4": 82.8, "LC-ωPBE-D3(BJ)": 99.5, "ωB97M-V in C-PCM": 87.4}}, "net_reaction": {"about": "That bond's reaction with the neutral reagent, between separate molecules in the continuum with no explicit water, each at 1 mol/L but for water, which is pure. Against eight measured equilibria, ωB97M-V's net reactions are 28 kJ/mol (109%) too favourable for the four in which HF replaces a borate's OH, and 6 (47%) off on average for the rest. Against the NBS tables (Wagman et al., J. Phys. Chem. Ref. Data 11, Suppl. 2, 1982), ωB97M-V in SMD hydrates a lone HF 14 kJ/mol (43%) too weakly, and a water 4 kJ/mol (16%) too strongly, which by itself makes the side with HF too high.", "smiles": "F + O[Si]([SiH3])([SiH3])[SiH3] >> O[Si](F)([SiH3])[SiH3] + [SiH4]", "free_energy_at_25_C_kJ_per_mol": {"ωB97M-V": -133.3, "PBE0-D3(BJ)": -108.3, "r²SCAN-D4": -126.1, "LC-ωPBE-D3(BJ)": -116.9, "CCSD(T)": -126.3, "ωB97M-V in C-PCM": -134.7}, "energy_without_thermal_terms_by_ωB97M-V_kJ_per_mol": -126.2}, "starts_in_the_search": 8841, "series": ["Si–SiH₃, with OH or SiH₃ on the centre, in which what changes is the number of SiH₃ groups on the centre", "Si(OH)–SiH₃, with SiH₃ or GeH₃ on the centre, in which what changes is the number of GeH₃ groups on the centre", "M(OH) with three M′H₃ groups, one of which leaves, in which what changes is the elements M and M′", "Si(SiH₃)(OH)R–SiH₃, in which what changes is the group R on the centre", "Si(SiH₃)₂(OH)–SiH₃ with each etchant"], "structures_ang": {"the separate cluster": ["O 1.769 0.957 -0.796", "Si 0.400 0.199 -0.180", "Si 0.738 -2.098 -0.523", "Si 0.139 0.630 2.121", "Si -1.545 0.896 -1.312", "H 1.812 1.925 -0.749", "H 1.955 -2.570 0.191", "H -0.440 -2.839 0.001", "H 0.890 -2.403 -1.970", "H 1.317 0.153 2.893", "H -0.026 2.088 2.373", "H -1.073 -0.075 2.619", "H -1.761 2.358 -1.143", "H -2.724 0.178 -0.758", "H -1.449 0.602 -2.767"], "the reactants' complex": ["O -0.301 0.532 -0.300", "Si -0.357 1.530 1.048", "Si 1.128 3.291 0.592", "Si -2.535 2.347 1.404", "Si 0.366 0.341 2.948", "F -1.124 -2.715 -2.774", "F 0.854 -1.727 -3.379", "N 1.944 -1.226 -0.902", "O -1.506 -1.845 -0.293", "O 0.182 0.945 -3.052", "O 0.694 -3.019 0.913", "H -0.826 -0.317 -0.283", "H 0.700 4.045 -0.617", "H 1.164 4.223 1.749", "H 2.500 2.765 0.358", "H -3.485 1.225 1.633", "H -3.010 3.131 0.232", "H -2.547 3.229 2.602", "H 0.395 1.245 4.129", "H -0.548 -0.793 3.245", "H 1.734 -0.203 2.733", "H -0.179 -2.255 -3.079", "H 1.668 -1.986 -0.243", "H 2.947 -1.032 -0.834", "H 1.392 -0.388 -0.650", "H 1.682 -1.492 -1.875", "H -2.432 -1.915 -0.016", "H -1.465 -2.192 -1.219", "H -0.011 0.908 -2.092", "H 0.433 0.023 -3.268", "H 0.720 -3.967 0.716", "H -0.178 -2.710 0.575"], "saddle 1": ["O -0.425 -1.032 1.164", "Si 1.260 -0.994 0.908", "Si 2.202 -0.072 -1.032", "Si 2.658 -0.873 2.786", "Si 1.410 -3.308 0.316", "F -1.537 -0.422 -2.923", "F 0.909 1.058 1.555", "N -0.797 2.481 0.098", "O -0.457 2.076 -2.713", "O -3.467 1.310 0.332", "O -2.332 -0.944 -0.739", "H -0.708 -0.206 1.592", "H 1.465 -0.496 -2.256", "H 3.578 -0.640 -1.148", "H 2.325 1.409 -1.067", "H 1.837 -0.681 4.014", "H 3.626 0.255 2.704", "H 3.459 -2.115 2.993", "H 2.806 -3.700 -0.045", "H 0.561 -3.698 -0.853", "H 1.006 -4.222 1.429", "H -0.095 1.937 0.675", "H -0.743 3.475 0.338", "H -2.817 -0.156 -0.388", "H -1.755 2.135 0.291", "H -0.610 2.362 -0.921", "H -0.845 1.185 -2.859", "H -1.033 2.681 -3.204", "H -3.873 1.166 1.202", "H -4.151 1.756 -0.194", "H -1.876 -0.655 -1.953", "H -1.582 -1.071 -0.101"], "intermediate 1": ["O 2.783 -0.243 -0.235", "Si 1.177 -0.330 0.642", "Si 0.553 1.864 0.100", "Si 0.284 -2.231 -0.408", "Si 1.998 -0.664 2.812", "F -0.638 -0.330 1.587", "F 2.709 0.228 -2.557", "N -2.943 -0.068 0.175", "O -2.309 0.399 -2.515", "O -1.503 1.300 3.549", "O 0.186 -0.151 -3.523", "H 3.398 -0.977 -0.076", "H 0.508 2.670 1.353", "H -0.800 1.928 -0.509", "H 1.503 2.538 -0.827", "H 1.186 -2.790 -1.453", "H -1.031 -1.960 -1.046", "H 0.063 -3.300 0.606", "H 1.751 0.538 3.656", "H 1.327 -1.818 3.469", "H 3.466 -0.926 2.832", "H 2.768 0.011 -1.516", "H -3.514 -0.917 0.236", "H -2.682 0.108 -0.828", "H -2.078 -0.184 0.754", "H -3.488 0.724 0.530", "H -2.474 1.332 -2.721", "H -1.380 0.236 -2.811", "H -0.969 2.105 3.470", "H -1.158 0.710 2.842", "H 0.225 0.180 -4.433", "H 1.081 0.017 -3.154"], "saddle 2": ["O 0.029 0.147 -0.875", "Si -1.535 0.028 -1.442", "Si -3.109 0.555 0.233", "Si -1.910 -2.023 -2.548", "Si -0.491 -2.209 1.308", "F -1.569 1.217 -2.570", "F 3.246 0.542 1.844", "N 1.429 2.235 0.462", "O -0.417 3.516 2.207", "O 2.440 -0.722 -1.904", "O 3.036 -1.503 0.603", "H 0.065 -0.536 -0.118", "H -3.694 -0.694 0.784", "H -4.213 1.382 -0.329", "H -2.466 1.318 1.335", "H -2.790 -2.885 -1.719", "H -2.578 -1.791 -3.859", "H -0.624 -2.726 -2.789", "H -1.260 -3.483 1.006", "H -1.003 -1.962 2.717", "H 0.834 -2.876 1.695", "H 3.153 -0.347 1.322", "H 1.903 2.900 -0.157", "H 2.133 1.713 1.015", "H 0.778 2.748 1.098", "H 0.886 1.552 -0.105", "H -0.664 4.418 1.948", "H -1.247 3.014 2.160", "H 1.560 -0.332 -1.694", "H 2.989 0.026 -2.187", "H 2.853 -1.246 -0.345", "H 2.235 -1.977 0.903"], "the products' complex": ["O 0.609 -0.936 0.295", "Si -0.687 -1.923 0.405", "Si -1.036 -2.388 2.687", "Si -0.505 -3.799 -1.014", "Si -1.868 2.077 0.542", "F -2.016 -1.106 -0.118", "F 1.509 -0.230 -1.883", "N 1.660 2.410 -1.755", "O -0.636 -0.405 -3.423", "O 1.872 3.114 0.963", "O 1.513 0.738 2.263", "H 0.174 -0.370 -2.854", "H -1.130 -1.125 3.465", "H 0.099 -3.194 3.209", "H -2.292 -3.162 2.863", "H -0.390 -3.374 -2.435", "H 0.702 -4.585 -0.646", "H -1.703 -4.668 -0.868", "H -1.726 3.519 0.871", "H -3.285 1.802 0.197", "H -1.001 1.757 -0.613", "H 1.000 -0.658 -0.619", "H 0.813 2.811 -2.171", "H 1.618 1.353 -1.822", "H 2.476 2.760 -2.266", "H 1.722 2.703 -0.750", "H -0.878 -1.342 -3.444", "H -1.476 1.272 1.721", "H 1.192 3.737 1.262", "H 1.709 2.282 1.477", "H 0.783 0.801 2.898", "H 1.180 0.126 1.563"], "held point 1": ["O -1.066 1.023 -0.944", "Si -2.230 -0.009 -0.374", "Si -1.961 -0.434 1.933", "Si -2.650 -1.825 -1.819", "Si 0.428 -2.690 0.197", "F -3.574 0.944 -0.461", "F 2.685 3.232 -0.590", "N 0.203 3.006 0.629", "O 1.033 -0.260 -1.960", "O 3.047 0.894 -0.573", "O 2.281 0.044 1.865", "H -0.289 0.625 -1.423", "H -2.025 -1.886 2.232", "H -3.047 0.241 2.700", "H -0.663 0.108 2.411", "H -2.779 -3.093 -1.060", "H -3.948 -1.580 -2.515", "H -1.601 -1.960 -2.860", "H 1.500 -3.628 -0.347", "H -0.546 -3.746 0.682", "H 1.102 -2.416 1.545", "H 2.868 2.168 -0.597", "H -0.309 2.293 0.059", "H 1.127 3.201 0.188", "H -0.349 3.869 0.683", "H 0.349 2.641 1.577", "H 1.054 -0.577 -2.877", "H 0.777 -1.053 -1.396", "H 2.377 0.473 -1.174", "H 2.798 0.576 0.339", "H 1.582 0.633 2.193", "H 1.829 -0.814 1.737"], "intermediate 2": ["O -1.005 1.059 -1.365", "Si -2.086 0.107 -0.553", "Si -1.420 -0.234 1.686", "Si -2.856 -1.705 -1.857", "Si 0.568 -2.790 -0.413", "F -3.384 1.110 -0.438", "F 1.554 2.686 1.605", "N -0.318 3.557 -0.199", "O 1.457 0.110 -1.600", "O 2.794 0.962 0.579", "O 2.883 -1.299 2.047", "H -0.077 0.717 -1.526", "H 0.021 -0.559 1.792", "H -2.223 -1.311 2.322", "H -1.671 1.034 2.427", "H -3.541 -2.709 -1.003", "H -3.845 -1.174 -2.837", "H -1.755 -2.356 -2.608", "H 0.549 -4.170 -1.058", "H -0.851 -2.820 0.147", "H 1.261 -3.206 0.891", "H 2.121 1.876 1.142", "H 0.397 3.290 0.516", "H -0.622 2.697 -0.706", "H -1.126 3.988 0.262", "H 0.086 4.228 -0.862", "H 1.881 0.068 -2.473", "H 1.258 -0.857 -1.334", "H 2.820 0.144 1.149", "H 2.341 0.685 -0.264", "H 2.298 -1.946 1.604", "H 2.494 -1.184 2.928"], "saddle 3": ["O -0.634 0.772 -0.661", "Si -1.767 -0.104 0.130", "Si -3.411 1.400 0.892", "Si -2.577 -1.928 -1.131", "Si 1.132 -3.280 -0.580", "F -1.056 -0.729 1.488", "F 2.955 2.851 0.352", "N 0.346 3.327 0.042", "O 1.448 -0.385 -1.589", "O 3.036 0.500 0.231", "O 1.693 -0.517 2.291", "H 0.169 0.312 -1.107", "H -4.408 0.687 1.731", "H -4.105 2.004 -0.275", "H -2.779 2.481 1.695", "H -3.025 -3.023 -0.233", "H -3.752 -1.445 -1.907", "H -1.558 -2.439 -2.080", "H -0.048 -3.490 0.346", "H 2.248 -3.857 0.269", "H 0.913 -4.418 -1.555", "H 3.002 1.638 0.292", "H -0.071 2.408 -0.229", "H 1.386 3.208 0.173", "H 0.161 4.020 -0.691", "H -0.082 3.649 0.917", "H 1.647 -0.379 -2.539", "H 1.344 -1.540 -1.255", "H 2.565 0.123 1.032", "H 2.475 0.190 -0.566", "H 0.760 -0.617 2.029", "H 1.992 -1.418 2.491"]}, "run_times": ["search by a learned potential (OrbMol-v2) plus a model of solvation (32 atoms): 983 s on 32 vCPUs (AMD EPYC).", "convergence of saddles, with the descents to their ends, by B3LYP-D4 in C-PCM water, in PySCF, 4 runs (32 atoms): 602 to 1,377 s each on 16 vCPUs (AMD EPYC).", "relaxation of the lowest candidates by B3LYP-D4 in C-PCM water, in PySCF, 4 runs (32 atoms): 569 to 741 s each on 16 vCPUs (AMD EPYC, Intel Xeon).", "vibrations by B3LYP-D4 in C-PCM water, in PySCF, 8 runs (32 atoms): 582 to 1,037 s each on 32 vCPUs (AMD EPYC, Intel Xeon).", "search by a learned potential (OrbMol-v2) plus a model of solvation, 3 runs (12 to 17 atoms): 21 to 483 s each on 16 vCPUs (AMD EPYC, Intel Xeon).", "relaxation of the lowest candidates by B3LYP-D4 in C-PCM water, in PySCF, 5 runs (2 to 17 atoms): 12 to 150 s each on 4 vCPUs (AMD EPYC).", "vibrations by B3LYP-D4 in C-PCM water, in PySCF, 2 runs (15 to 17 atoms): 125 to 161 s each on 16 vCPUs (AMD EPYC).", "search by a learned potential (OrbMol-v2) plus a model of solvation, 2 runs (2 to 5 atoms): 11 to 16 s each on 4 vCPUs (AMD EPYC).", "vibrations by B3LYP-D4 in C-PCM water, in PySCF, 3 runs (2 to 12 atoms): 7 to 212 s each on 4 vCPUs (AMD EPYC).", "def2-TZVPD single points in PySCF, in four functionals in SMD water, and in ωB97M-V also in C-PCM and a vacuum, 8 runs (32 atoms): 551 to 822 s each on 8 vCPUs (AMD EPYC).", "def2-TZVPD single points in PySCF, in four functionals in SMD water, and in ωB97M-V also in C-PCM and a vacuum, 5 runs (2 to 17 atoms): 11 to 171 s each on 4 vCPUs (AMD EPYC)."]}